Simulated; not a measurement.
{"formula": "DyGa", "space_group": "Cmcm", "property": "phonon spectrum", "method": {"name": "harmonic phonons by finite displacements in r²SCAN", "program": "Our DFT code for the forces and phonopy 4.13 for the interpolation, with our own scripts for the force constants and sums", "known_error": "In our tests on crystals that r²SCAN makes magnetic metals, the highest optical frequency at Γ, without any longitudinal shift, was typically 4% from the measured one and at worst 19% (12 crystals), but it gave a stable ferromagnet (hcp Co) a large imaginary mode in two programs."}, "notes": ["The force constants are from frozen waves at 12 distinct wavevectors, on a superlattice that is at least 11 Å across.", "The electrons are smeared by 0.15 eV, which weakens any anomaly that comes from the Fermi surface.", "The sums over the modes are given whether or not the crystal survives to each temperature, and leave out anharmonicity, thermal expansion, the electrons' part and the spins' part.", "The sums also lack the part of the 4f electrons that are held in the core.", "The k-points can move a metal's low modes far: in our tests a denser mesh raised one by half in one metal, and made a large imaginary one real in another.", "The spectrum is that of this magnetic state, and weak moments that the real metal lacks could hide an instability.", "An instability that the Fermi surface causes between the calculated wavevectors could be missed, as could a weak one to a uniform strain.", "The Debye temperature is that of a Debye spectrum with the same mean frequency, and can lie far from the usual one, which rests on the sound waves.", "The dispersion's lines are in the reciprocal axes of the conventional cell, and run from Γ up to the wave that doubles the primitive cell. A point with * is interpolated, which is least sure for the lowest branches, and can make a real mode imaginary.", "Wavevectors q are in the reciprocal axes of the conventional cell. After ≡ comes the shortest equivalent one.", "Our tests of these vibrations against measurement had no crystal with a partly filled 4f shell in the core.", "The remaining notes are on the crystal's structure and ground state.", "Dy is calculated as trivalent, with its 4f electrons held in the core, so their moment and levels are left out. Its PAW file is pslibrary's, regenerated with an added f projector that was set by agreement with VASP."], "caution": "The crystal's structure or ground state is in some doubt; see the notes after the results.", "values": {"has_imaginary_modes": false, "highest_frequency_cm-1": 203, "optical_frequencies_at_gamma_cm-1": [84, 93, 103, 132, 133, 143, 147, 182, 201], "frequencies_at_zone_boundary_cm-1": {"q = (1, 0, 0) ≡ (0, 1, 0)": [49, 53, 75, 76, 83, 101, 116, 135, 136, 150, 173, 203], "q = (1/2, 1/2, 0)": [67, 83, 84, 92, 92, 104, 121, 137, 142, 150, 179, 197], "q = (1/2, 1/2, 1/2)": [69, 69, 76, 76, 92, 92, 124, 124, 149, 149, 196, 196], "q = (0, 0, 1/2)": [80, 80, 86, 86, 95, 95, 127, 127, 129, 129, 190, 190], "q = (1, 0, 1/2) ≡ (0, 1, 1/2)": [82, 82, 94, 94, 98, 98, 127, 127, 131, 131, 194, 194]}, "dispersion_cm-1": {"(ζ, 0, 0)": {"ζ = 0": [0, 0, 0, 84, 93, 103, 132, 133, 143, 147, 182, 201], "ζ = 1/4*": [44, 57, 67, 82, 94, 100, 129, 133, 145, 147, 181, 198], "ζ = 1/2": [68, 81, 87, 92, 93, 104, 121, 137, 142, 149, 179, 197], "ζ = 3/4*": [68, 72, 75, 82, 85, 105, 123, 129, 141, 149, 176, 201], "ζ = 1": [49, 53, 75, 76, 83, 101, 116, 135, 136, 150, 173, 203]}, "(0, ζ, 0)": {"ζ = 0": [0, 0, 0, 84, 93, 103, 132, 133, 143, 147, 182, 201], "ζ = 1/4*": [18, 18, 32, 83, 91, 101, 130, 133, 142, 147, 181, 201], "ζ = 1/2": [33, 34, 60, 81, 86, 96, 126, 133, 139, 148, 178, 202], "ζ = 3/4*": [44, 47, 78, 79, 79, 96, 120, 134, 137, 149, 175, 202], "ζ = 1": [49, 53, 75, 76, 83, 101, 116, 135, 136, 150, 173, 203]}, "(0, 0, ζ)": {"ζ = 0": [0, 0, 0, 84, 93, 103, 132, 133, 143, 147, 182, 201], "ζ = 1/8*": [25, 28, 37, 86, 91, 102, 131, 131, 140, 145, 183, 199], "ζ = 1/4*": [48, 54, 66, 87, 93, 98, 128, 131, 134, 141, 185, 196], "ζ = 3/8*": [66, 78, 82, 85, 90, 99, 127, 127, 131, 134, 187, 193], "ζ = 1/2": [80, 80, 86, 86, 95, 95, 127, 127, 129, 129, 190, 190]}}, "density_of_states": {"bin_width_cm-1": 20, "percent_of_modes": [0, 1, 4, 16, 27, 3, 21, 11, 2, 13, 2]}, "mean_frequency_cm-1": 117, "mean_frequency_by_element_cm-1": {"Dy": 90, "Ga": 144}, "debye_temperature_of_the_mean_frequency_K": 224, "widest_gap_cm-1": 21, "branch_groups": [{"branches": 6, "range_cm-1": [0, 108], "kinetic_energy_percent": {"Dy": 85, "Ga": 15}}, {"branches": 4, "range_cm-1": [116, 152], "kinetic_energy_percent": {"Ga": 80, "Dy": 20}}, {"branches": 2, "range_cm-1": [173, 203], "kinetic_energy_percent": {"Ga": 95}}], "zero_point_energy_meV_per_atom": 21.7, "vibrational_free_energy_meV_per_atom": {"50 K": 21, "100 K": 15, "200 K": -11, "298 K": -48, "600 K": -208, "1000 K": -479}, "vibrational_entropy_J_per_K_mol_atoms": {"50 K": 5.8, "100 K": 16.8, "200 K": 31.9, "298 K": 41.4, "600 K": 58.5, "1000 K": 71.2}, "isochoric_heat_capacity_J_per_K_mol_atoms": {"50 K": 11.4, "100 K": 19.6, "200 K": 23.4, "298 K": 24.2, "600 K": 24.8, "1000 K": 24.9}, "isochoric_specific_heat_at_298_K_J_per_g_K": 0.209, "mean_on_site_force_constant_N_per_m": {"Dy": 84, "Ga": 92}, "rms_displacement_along_one_axis_at_298_K_Å": {"Dy": 0.086, "Ga": 0.088}, "rms_displacement_along_one_axis_at_0_K_Å": {"Dy": 0.035, "Ga": 0.043}, "rms_displacement_by_axis_at_298_K_Å": {"Dy": {"a": 0.086, "b": 0.082, "c": 0.089}, "Ga": {"a": 0.092, "b": 0.09, "c": 0.083}}}, "structure": {"cell": {"a": 4.311, "b": 10.823, "c": 4.051}, "sites": [["Dy", "4c", 0, 0.1391, 0.25], ["Ga", "4c", 0, 0.4254, 0.25]], "relaxed_in": "r²SCAN", "starting_structure": "a measured one from the Crystallography Open Database"}, "ground_state": {"method": "r²SCAN", "program": "our DFT code", "energy_above_hull_meV_per_atom": 0, "magnetic_order_without_4f_moments": "ferromagnetic"}, "notes_on_the_results": {"notes": ["The zone's boundary is listed only where a wave doubles the cell. The softest mode there has 69% of its kinetic energy on Dy and 31% on Ga, and moves the atoms mostly along c.", "The forces are those of its calculated ferromagnetic order at 0 K.", "The remaining notes are on the crystal's structure and ground state.", "DFT often gives a metal weak moments, outside its 4f shells, that the real one lacks, so this one's may not be real. In the real crystal, ordered 4f spins can induce such weak moments, and set their order."]}, "run_times": {"this_property": ["Our DFT code, r²SCAN single point, 43 runs (spin-polarised): from 35 s (4 atoms, 2,048 k-points) to 18 min (16 atoms, 512 k-points) on 16 vCPUs, summing to 5.4 h.", "phonopy, phonon spectrum and thermal properties from given force constants (4 atoms): 1 s on 4 vCPUs (AMD EPYC).", "phonopy, phonon density of states from given force constants (4 atoms): 2 s on 4 vCPUs (AMD EPYC).", "phonopy, phonon dispersion from given force constants (4 atoms): 1 s on 4 vCPUs (AMD EPYC).", "Together these used 86 vCPU-hours."]}}